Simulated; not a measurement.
{"material": "amorphous Zr₅₀La₃₀Hf₂₀ oxide", "nominal_atomic_percent": {"Hf": 7.02, "La": 10.53, "O": 64.91, "Zr": 17.54}, "how_its_cells_were_made": "The learned potential PET-MAD-S 1.6 cooled 6 melts of about 98 atoms (starting temperature 4000 to 4500 K) at 87 to 98 K/ps, with its pressure corrected to DFT's, to 45% of their starting temperature, and then to 300 K in a few ps. VASP, in r²SCAN+rVV10 without spin, then relaxed each glass's atoms and volume at 0 K. Springs kept the hot anions from pairing. So fast a quench leaves more disorder than a real glass has, and the composition may really crystallise or unmix.", "cell": "Number 2 of 6. One cell's values scatter about the glass's.", "atoms_in_the_cell": {"Hf": 7, "La": 10, "O": 63, "Zr": 17}, "structure": {"method": "A learned potential's quench, last relaxed in r²SCAN+rVV10 by our DFT code.", "cubic_cell_side_angstrom": 11.044, "positions_angstrom": {"Hf": [[2.82, 10.55, 9.24], [4.83, 9.51, 0.87], [3.45, 1.95, 1.02], [1.11, 6.71, 7.54], [10.69, 8.59, 10.69], [10.86, 9.79, 7.86], [6.13, 2.26, 4.08]], "La": [[2.48, 7.54, 2.99], [4.45, 5.87, 6.15], [8.58, 7.0, 7.03], [1.36, 4.99, 0.8], [8.62, 3.3, 1.05], [10.86, 3.87, 9.0], [6.12, 10.34, 6.79], [9.51, 6.9, 2.28], [5.21, 5.29, 1.5], [2.81, 3.73, 4.03]], "O": [[10.24, 1.85, 2.23], [8.84, 8.06, 0.27], [6.95, 4.56, 11.04], [4.11, 9.75, 7.84], [6.88, 9.44, 4.59], [1.91, 1.44, 2.35], [4.32, 5.17, 8.74], [6.73, 3.76, 2.82], [3.32, 3.82, 1.86], [6.15, 9.98, 10.26], [5.81, 3.07, 8.63], [8.84, 2.89, 8.35], [7.72, 1.46, 10.87], [9.1, 6.18, 4.86], [0.14, 3.22, 5.26], [7.18, 8.62, 7.94], [4.1, 8.0, 5.0], [3.22, 6.3, 0.47], [1.88, 5.67, 5.81], [10.46, 0.78, 7.77], [4.02, 1.17, 8.92], [0.46, 7.36, 1.0], [1.75, 10.82, 7.32], [5.47, 3.84, 5.18], [6.38, 1.39, 5.87], [0.97, 8.52, 6.51], [1.05, 9.62, 9.51], [10.43, 1.85, 10.48], [2.41, 1.63, 5.14], [0.2, 7.41, 4.06], [9.34, 9.95, 9.37], [10.8, 10.16, 0.9], [7.13, 6.46, 2.81], [1.14, 5.14, 3.16], [1.64, 5.87, 9.28], [3.09, 7.42, 7.63], [4.76, 2.89, 10.82], [10.62, 5.48, 7.01], [6.47, 6.64, 5.29], [10.63, 0.56, 4.93], [10.22, 4.65, 0.04], [9.44, 4.32, 3.26], [9.59, 9.26, 6.3], [4.74, 7.73, 2.01], [9.46, 9.19, 3.22], [1.83, 2.89, 7.78], [4.89, 0.52, 0.71], [4.11, 5.78, 3.68], [7.16, 0.83, 8.33], [7.05, 4.91, 7.23], [1.78, 9.71, 4.4], [3.4, 9.9, 2.26], [2.26, 0.6, 10.93], [5.63, 7.02, 10.13], [2.18, 3.17, 10.53], [6.61, 9.38, 1.95], [3.54, 8.95, 10.39], [8.15, 3.17, 5.23], [7.83, 1.23, 3.38], [4.47, 1.68, 3.13], [8.01, 6.45, 9.21], [4.18, 10.59, 5.26], [10.62, 7.76, 8.62]], "Zr": [[10.83, 9.3, 4.74], [3.55, 6.95, 9.69], [6.47, 5.17, 9.25], [9.0, 0.94, 9.28], [5.85, 7.85, 3.72], [3.54, 3.17, 9.06], [7.34, 8.34, 9.87], [3.05, 0.19, 3.75], [7.18, 2.82, 7.14], [0.97, 1.57, 6.45], [2.98, 9.22, 6.27], [7.85, 10.29, 3.1], [9.73, 2.25, 4.11], [10.99, 5.31, 4.86], [5.9, 1.22, 10.06], [0.46, 0.89, 0.89], [7.47, 5.0, 4.38]]}}, "density": {"method": "The volume that VASP's r²SCAN+rVV10 gave after the learned potential's quench.", "known_error": "It was 4% from the measured density (root mean square) in 45 oxide glasses and dense films.", "g_per_cm3": 6.41}, "thermal_conductivity": {"method": "Calculated by the harmonic theory of Allen and Feldman, in r²SCAN+rVV10 without spin, by our plane-wave PAW DFT code. That relaxed the cell's atoms again at its volume, to 0.003 eV/Å, and found its force constants by perturbation theory, at 500 eV and Γ. They were interpolated to 4×4×4 wavevectors, with the long-ranged forces of the Born charges. A mode's diffusivity sums its couplings to the others by the heat flux, and we gave that sum's delta function a Gaussian's standard deviation of 1 meV, which is four spacings of the lower half of the modes. The modes have Bose–Einstein statistics, and the structure is frozen at every temperature. Anharmonicity, the long free paths of sound waves, any electrons' heat and a film's interfaces are left out.", "known_error": "It usually reads low, and it failed its check on films. For about 55 bulk oxide glasses at room temperature, it gave a median 0.8 of the measured value, and 0.65 to 1.1 for eight in ten. About a quarter of those were measured as diffusivities, which we multiplied by our own heat capacities. For 19 oxide and nitride films the median was 0.8 too, but that range was 0.5 to 1.6, and it predicted the changes between one laboratory's films no better than assuming none. In–Zn and In–Ga–Zn oxides read 0.45 to 0.75, and no oxide of Hf or Zr could be checked. Other temperatures are nearly unchecked, and the cold values can be much lower still, as Si₃N₄'s was at 100 K.", "at_300_k_w_per_m_k": 0.819, "along_x_y_and_z_at_300_k_w_per_m_k": [0.817, 0.834, 0.806], "by_temperature_w_per_m_k": {"100 K": 0.416, "150 K": 0.576, "200 K": 0.689, "250 K": 0.766, "300 K": 0.819, "400 K": 0.883, "500 K": 0.917, "600 K": 0.938}}, "dielectric_response": {"method": "Perturbation theory in r²SCAN+rVV10 by our DFT code, on a shifted 2×2×2 mesh, with the ions' part from the harmonic modes at Γ. One soft mode can dominate that part in a cell.", "known_error": "These weren't themselves checked against measurements. In 356 oxide cells both constants were a median 2% above those of a method in VASP, whose static constant erred by about 25% against measured oxides. That one was 1.6 to 1.8 times too high for five of nine films with much La or Zr, and only 0.4 to 0.6 of the four highest measured constants, those of Nb₂O₅, SrTa₂O₆, LaLuO₃ and a bismuth borate.", "electronic_dielectric_constant": 4.41, "static_dielectric_constant": 23.4, "mean_born_charges_e": {"Hf": 4.91, "La": 4.27, "O": -2.57, "Zr": 5.0}}, "run_times": ["r²SCAN+rVV10 relaxation, perturbation theory with a field and Allen–Feldman sums in our DFT code (97 atoms): 634 s on 16 vCPUs (AMD EPYC)."]}